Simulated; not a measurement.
{"formula": "AuHfN", "space_group": "R-3m", "property": "plasma frequency and Fermi velocity", "method": {"name": "r²SCAN", "program": "The DFT code and BoltzTraP2 26.3.1", "known_error": "In our tests on 28 metals, its plasma frequencies missed the measured ones by 13% in the median and were mostly too high, most of all in the magnets Fe and FeSn, at 1.7 and 2.6 times the measured."}, "caution": "Some of these results are doubtful; see the notes after them.", "values": {"plasma_frequency_eV": null, "rms_fermi_velocity_1e5_m_per_s": null, "resistivity_times_mean_free_path_1e-16_ohm_m2": null}, "structure": {"cell": {"a": 3.543, "c": 27.036}, "sites": [["Au", "6c", 0, 0, 0.129], ["Hf", "6c", 0, 0, 0.2846], ["N", "6c", 0, 0, 0.366]], "relaxed_in": "r²SCAN", "starting_structure": "a calculated one from the Alexandria database"}, "ground_state": {"method": "r²SCAN", "program": "dft", "energy_above_hull_meV_per_atom": 57, "magnetic_order": "none"}, "notes_on_the_results": {"notes": ["BoltzTraP2 interpolated the bands from 1740 irreducible k-points. The sums over the Fermi surface are at 300 K, without spin–orbit coupling. The plasma frequency is Drude's, unscreened. All electrons are taken to have one mean free path λ, which isn't calculated. Correlations that make electrons heavier are left out. The figures below failed a check, so they are only a guide, and aren't given as values.", "The plasma frequency is 0.27 eV in the ab plane and 0.50 along c, with a root mean square of 0.36. The root-mean-square velocity is 2.98 × 10⁵ m/s. On their own k-mesh, these sums have 0.009 states per eV and atom at the Fermi level.", "The resistivity times λ is 2000 × 10⁻¹⁶ Ω m² in the ab plane and 695 along c, with a harmonic mean of 1200. A product of over 999 isn't given as a value, since it is only rough, and the k-mesh's noise can make it far too low.", "With under 0.02 states per eV and atom at the Fermi level the sums are unsure, since the k-meshes may miss or misjudge such small pockets of carriers. The valence and conduction bands overlap by next to nothing, if at all, so the number of carriers depends strongly on the temperature.", "The remaining notes are on the crystal's structure and ground state.", "The ground state's bands, in r²SCAN, touch or overlap only slightly, and that functional can close a real gap."]}, "run_times": {"this_property": ["r²SCAN single point with band energies, 5 runs (6 atoms, 338 k-points): from 14 s (bands at 88 k-points) to 47 s (bands at 320 k-points) on 4 vCPUs (Intel Xeon), summing to 2.4 min.", "r²SCAN single point with band energies, 2 runs (6 atoms, 338 k-points): 14 s (bands at 595 k-points) and 22 s (bands at 1,740 k-points) on 16 vCPUs (Intel Xeon).", "BoltzTraP2, band interpolation and Boltzmann transport, 4 runs (6 atoms, 2 bands): from 4 s (88 irreducible k-points) to 22 s (1,740 irreducible k-points) on 4 vCPUs (AMD EPYC), summing to 36 s.", "Together these used 21 vCPU-minutes."]}}